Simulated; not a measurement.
{"formula": "Cr2ReO6", "space_group": "P4_2/mnm", "property": "dielectric response", "method": {"name": "r²SCAN+U (U = 1 eV on Cr) finite displacements for the vibrations and the Born charges, by forces and Berry phases, and HSE06 perturbation theory for the electronic permittivity, at 0 K, in its magnetic order", "program": "dft", "known_error": "In our tests of this method on magnetic insulators in which HSE06 gave a value, most of them with a U, the electronic permittivity was typically 5% from the measured one (12 crystals, whose mean errors reached 10%), and the static one typically 7% (15, many measured at room temperature, whose mean errors reached 21%), but no tested crystal had a moment on a 4d or 5d metal."}, "notes": ["Perturbation theory here doesn't take r²SCAN with spin, so the electronic permittivity is HSE06's, on the same structure.", "The indices and the reflectance, at normal incidence, hold well below the gap and above the vibrations, and the polarisability is by Clausius and Mossotti's relation. A single permittivity is a mean over directions, and the single index and the reflectance follow from the mean electronic permittivity. The principal indices are listed lowest first, and the birefringence is their spread.", "Tensors have x along a and y in the plane of a and b, and a Born tensor is that of the atom at its site's listed position, with a row for each direction of the field. An element's sites are numbered in the structure's order.", "The listed frequencies are harmonic, at Γ and transverse, with each degenerate set given once. Stability away from Γ wasn't calculated.", "The values leave out spin–orbit coupling.", "The remaining notes are on the crystal's structure and ground state.", "The magnetic orders were compared without spin–orbit coupling, which is strong on Re, and can change which is lowest.", "r²SCAN+U can choose the wrong magnetic order, or give one to a crystal that really has none."], "caution": "Some of these results are doubtful; see the notes after them.", "values": {"static_permittivity": 15.7, "electronic_permittivity": 6.76, "ionic_permittivity": 8.91, "refractive_index": 2.6, "principal_refractive_indices": [2.541, 2.541, 2.712], "birefringence": 0.171, "reflectance_below_the_gap": 0.197, "electronic_polarisability_Å3_per_formula_unit": 14.5, "static_permittivity_tensor": [[16.0, 0, 0], [0, 16.0, 0], [0, 0, 15.1]], "electronic_permittivity_tensor": [[6.46, 0, 0], [0, 6.46, 0], [0, 0, 7.35]], "born_charges_e": [{"site": "Cr", "mean": 3.59, "tensor": [[3.49, 0.38, 0], [0.38, 3.49, 0], [0, 0, 3.79]]}, {"site": "Re", "mean": 7.58, "tensor": [[7.39, 1.99, 0], [1.99, 7.39, 0], [0, 0, 7.96]]}, {"site": "O1", "mean": -2.76, "tensor": [[-3.01, -2.02, 0], [-2.02, -3.01, 0], [0, 0, -2.26]]}, {"site": "O2", "mean": -2.31, "tensor": [[-2.09, -1.06, -0.59], [-1.06, -2.09, -0.59], [-0.48, -0.48, -2.76]]}], "infrared_active_frequencies_cm-1": [119, 263, 328, 333, 344, 375, 481, 509, 565, 578, 600, 705], "permittivity_that_each_adds": [0.2, 0.15, 0.93, 0.22, 0.02, 2.34, 1.83, 0.19, 0.46, 0.48, 2.01, 0.07], "other_optical_frequencies_cm-1": [159, 182, 203, 269, 278, 290, 303, 349, 353, 377, 380, 419, 441, 498, 513, 528, 567, 595, 635, 641, 664, 676, 734, 794, 806], "highest_polar_longitudinal_frequency_cm-1": 791}, "structure": {"cell": {"a": 4.526, "c": 9.027}, "sites": [["Cr", "4e", 0, 0, 0.3339], ["Re", "2a", 0, 0, 0], ["O", "4f", 0.2964, 0.2964, 0], ["O", "8j", 0.3071, 0.3071, 0.3365]], "relaxed_in": "r²SCAN+U (U = 1 eV on Cr)", "starting_structure": "a measured one from the Crystallography Open Database"}, "ground_state": {"method": "r²SCAN+U", "program": "dft", "energy_above_hull_meV_per_atom": 11, "magnetic_order": "ferromagnetic"}, "notes_on_the_results": {"notes": ["Of the 8.91 that the ions add to the mean permittivity, 2.34 comes from the vibration at 375 cm⁻¹ (kinetic energy 55% O and 42% Cr), 2.01 from that at 600 cm⁻¹ (96% O) and 1.83 from that at 481 cm⁻¹ (67% O and 32% Cr). The lowest vibration that adds 0.1 or more is at 119 cm⁻¹ (80% Re and 11% Cr), and adds 0.20. The polar vibrations' mean frequency, weighted by what each adds and taken over inverse squares, is 382 cm⁻¹.", "The lowest optical vibration's kinetic energy is 80% Re and 11% Cr, and the highest one's 100% O.", "Where the gap without exact exchange is narrow or closed, as it is here, HSE06's electronic permittivity can be far off.", "The structure's symmetry forbids piezoelectricity.", "For comparison, the crystal was relaxed again and calculated wholly in PBEsol, with a U of 2.8 eV on Cr and 2.5 eV on Re. Its volume there is 0.5% smaller. Its gap on the k-mesh is then 0.49 eV. That gives a mean electronic permittivity of 9.81 and a static one of 17.5, with the lowest vibration at 118 cm⁻¹. That relaxation, and any run in PBEsol with phonons or Berry phases, count in this record's times, but not in its values.", "The remaining notes are on the crystal's structure and ground state.", "The gap depends on the magnetic order: on the k-points of the final runs in r²SCAN+U, an order with opposed spins at +6.5 meV per Cr or Re atom has a gap about 0.4 eV wider than the given order's.", "The crystal has moments on Re, which has no U, and in our tests on such compounds the gap in r²SCAN+U was typically a third of HSE06's."]}, "run_times": {"this_property": ["r²SCAN+U finite-difference Γ-point phonons with their ground state (18 atoms, 192 k-points, spin-polarised): 3.8 min on 16 vCPUs (AMD EPYC).", "r²SCAN+U single point with Berry-phase polarisation, 13 runs (18 atoms, 256 k-points, spin-polarised): 10 to 53 s each on 16 vCPUs (AMD EPYC), summing to 7.1 min.", "HSE06 single point (18 atoms, 75 k-points, spin-polarised): 2.0 min on 16 vCPUs (AMD EPYC).", "HSE06 DFPT permittivity and Born charges with their ground state (18 atoms, 75 k-points, further k-points of its own for the field's response, spin-polarised): 4.1 min on 32 vCPUs (AMD EPYC).", "PBEsol+U single point, 12 runs (18 atoms, spin-polarised): from 8 s (75 k-points) to 24 s (256 k-points) on 4 vCPUs (AMD EPYC), summing to 2.3 min.", "PBEsol+U search for the lowest filling of the orbitals, 2 runs (18 atoms, 18 k-points, spin-polarised, light settings): 6 to 34 s each on 4 vCPUs (AMD EPYC).", "PBEsol+U relaxation (18 atoms, 100 k-points, spin-polarised, 5 steps): 12 s on 16 vCPUs (AMD EPYC).", "PBEsol+U single point with band energies (18 atoms, 192 k-points, bands at 74 k-points, spin-polarised): 14 s on 16 vCPUs (AMD EPYC).", "PBEsol+U single point with band energies, 3 runs (18 atoms, 192 k-points, spin-polarised): from 18 s (bands at 5 k-points) to 23 s (bands at 11 k-points) on 4 vCPUs (AMD EPYC), summing to 62 s.", "PBEsol+U DFPT Γ-point phonons, permittivity and Born charges with their ground state (18 atoms, 192 k-points, further k-points of its own for the field's response, spin-polarised): 2.8 min on 16 vCPUs (AMD EPYC).", "Together these used 6.8 vCPU-hours."]}}